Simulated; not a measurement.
{"molecule": "MoCpMe(CO)3", "what": "How tricarbonyl(cyclopentadienyl)(methyl)molybdenum ionises, takes up an electron and breaks into ions, in the gas", "formula": "C9H8MoO3", "ligands": {"Cp": "cyclopentadienyl", "Me": "methyl", "CO": "carbonyl"}, "about": "Each species is calculated as one molecule in vacuum, in its lowest form found. Molecules are chosen to fill series, and some have never been made.", "series": ["The ions of MoCp(CO)3X, in the gas", "The ions of MoCpMe(CO)ₙ, in the gas", "Ions by the loss of Cp from MoCp(CO)3X, in the gas", "Ions by the loss of Cp from MoCpMe(CO)ₙ, in the gas", "Ions by the loss of X from MoCp(CO)3X, in the gas", "Ions by the loss of Me from MoCpMe(CO)ₙ, in the gas", "Ions by the loss of CO from MoCp(CO)3X, in the gas", "Ions by the loss of CO from MoCpMe(CO)ₙ, in the gas"], "method": {"program": "PySCF 2.15.1, with density fitting. Our own code converges most of its orbitals, by direct minimisation, moves the atoms, and does some of its sums in a faster order.", "structures": "Relaxed in ωB97X-D3(BJ) and def2-TZVP (def2-SVP on C and H past 12 atoms), with core potentials beyond Kr, and with diffuse s and p functions for an anion. Differences of its forces gave the harmonic vibrations. Hirshfeld's charges and spins rest on spherical, spin-restricted Hartree–Fock atoms in their ground configurations, with fractional fillings.", "search": "A neutral's shapes, conformers and spins were searched with the learned potential OrbMol-v2, and then with DFT. Each ion was relaxed in its likely spins, first in def2-SVP, from the neutral's structure, from forms that the potential proposed and, with up to 8 atoms, from stretched and bent ones. It's the lowest form that any start reached, even if its bonds changed. Other isomers weren't searched for, and may lie lower.", "energies": "Differences of single points on those structures, with all electrons and scalar relativity (X2C), in x2c-TZVPPall with diffuse s, p and d functions (on H, x2c-TZVPall with a diffuse s). Each electronic state is the lowest found in ωB97X-D3(BJ), and the other methods start from it. Open shells are unrestricted, and so is a singlet where that was found to lower it. The main method is ωB97M-V, whose VV10 term is added after convergence, and B2GP-PLYP is a double hybrid. Each species has the spin that is lowest in ωB97M-V, unless all three other functionals put another lower. PBE0, and r²SCAN more so, tend to spread a hole or an extra electron too widely, which makes such ions too stable. An anion counts only if it holds its electron, in ωB97M-V and at its own structure, since the energy of one that doesn't depends on the basis.", "shared_terms": "Every method's value includes the same spin–orbit shift, from two-component X2C with Boettger's screening, in a split-valence basis, with 30% exact and 70% non-collinear Slater exchange, whose spin part is scaled where a transition metal's spin would otherwise change. In tests that scaling itself lowered a state by up to 0.14 eV (2% of an ionisation energy), and which states had it isn't recorded. The shift can also miss much of a degenerate level's lowering, which matters most in small radicals of heavy metals. Adiabatic values and thresholds are for 0 K, with the same unscaled zero-point energies. Vertical ones have none. An affinity is positive where the anion lies below the neutral.", "neutrals_whose_search_was_refined_in_PBE0-D3(BJ)_in_dft": ["MoCpMe(CO)3", "MoMe(CO)3", "Cp", "MoCp(CO)3", "CH3", "MoCpMe(CO)2", "CO"]}, "checks_against_measurements": ["On 24 measured vertical ionisation energies of transition metals' compounds (d⁰ and d¹⁰ halides and oxides, metallocenes and two carbonyls), ωB97M-V is off by a mean of 0.22 eV (2.3%), which passes the limit of 5% that was set beforehand, as do its trends. It had no case like this one, so this counts as unchecked.", "On 23 measured adiabatic ionisation energies of transition metals' compounds (small oxides, carbonyls, Cp compounds and three monofluorides), ωB97M-V is off by a mean of 0.22 eV (2.9%), which passes the limit of 5% that was set beforehand, as do its trends. It had no case like this one, so this counts as unchecked.", "On 36 measured adiabatic electron affinities of transition metals' compounds (mostly oxides and carbonyls, with only two halides), ωB97M-V is off by a mean of 0.20 eV (9.8%), which passes the limit of 12% that was set beforehand, as do its trends. It had no case like this one, so this counts as unchecked.", "On 14 measured vertical detachment energies (two thirds of them of metal halides' closed-shell anions), ωB97M-V is off by a mean of 0.13 eV (2.7%), but that is too few to judge. It gave no value for 1 more. Its mean signed error is -2.0%, and its largest is 0.22 eV. Its differences between related molecules are 17% off, and 5 of the 5 that are clearly not zero have the right sign. The other methods' mean errors are PBE0-D3(BJ) 11.1% on 14, r²SCAN-D4 15.0% on 14, B2GP-PLYP-D3(BJ) 5.4% on 14, CCSD(T) 1.2% on 14.", "On 16 measured thresholds of dissociative ionisation (of halomethanes, three hydrides and three carbonyls), ωB97M-V is off by a mean of 0.25 eV (2.1%), which passes the limit of 3% that was set beforehand, as do its trends. It had no case like this one, so this counts as unchecked.", "Vertical affinities and the other thresholds have no check of their own."], "check_of_the_search": "120 of these molecules, of up to 25 atoms, were drawn at random and calculated again from other starts, with twice the search. Of 63 main-group ones, 59 kept their ionisation energies and adiabatic affinity within 0.05 eV (about 0.5% of an ionisation energy), and in 1 a value changed by over 0.2 eV or only one search found the ion. Of 57 with a transition metal, 54 kept their ionisation energies and adiabatic affinity within 0.05 eV (about 0.5% of an ionisation energy), and in none a value changed by over 0.2 eV or only one search found the ion.", "check_in_a_second_code": "Psi4 1.11 repeated ωB97M-V's single points for 56 small molecules drawn at random, from its own first guess and with no search for the electronic state. Of 99 adiabatic ionisation energies and affinities, 88 agree within 0.02 eV (about 0.2% of an ionisation energy, or 1% of an affinity), and 9 differ by over 0.1 eV. In 8 of those Psi4's total energies are the higher, as they would be if it stopped in a higher state. The median difference is 0.3 meV. ", "doubts": ["Some of these results are doubtful; see the notes after them."], "ionisation": {"vertical_ionisation_energy": {"eV": {"ωB97M-V": 7.65, "PBE0-D3(BJ)": 7.75, "r²SCAN-D4": 7.79, "B2GP-PLYP-D3(BJ)": 7.84}, "agreement": "They agree on its sign, and span 0.19 eV (2% of ωB97M-V's).", "of_which_eV": {"spin–orbit": 0.0}}, "adiabatic_ionisation_energy": {"eV": {"ωB97M-V": 7.21, "PBE0-D3(BJ)": 7.42, "r²SCAN-D4": 7.51, "B2GP-PLYP-D3(BJ)": 7.52}, "agreement": "They agree on its sign, and span 0.31 eV (4% of ωB97M-V's).", "of_which_eV": {"zero-point": -0.01, "spin–orbit": 0.0}}, "the_ion's_relaxation_from_the_neutral's_structure_in_ωB97M-V_eV": -0.43, "the_orbital_that_is_emptied_in_ωB97M-V": {"percent_on": {"Mo 4d": 62, "O 2p": 17, "C 2p": 16}, "rms_radius_Å": 1.8, "without_that_electron_it_is_a": "doublet"}}, "attachment": {"adiabatic_electron_affinity": {"the_ion_is": "rearranged", "eV": {"ωB97M-V": 0.76, "PBE0-D3(BJ)": 0.96, "r²SCAN-D4": 1.03, "B2GP-PLYP-D3(BJ)": 0.72}, "agreement": "They agree on its sign, and span 0.31 eV (41% of ωB97M-V's).", "of_which_eV": {"zero-point": 0.06, "spin–orbit": 0.0}}, "anion's_vertical_detachment_energy": {"the_ion_is": "rearranged", "eV": {"ωB97M-V": 2.61, "PBE0-D3(BJ)": 2.64, "r²SCAN-D4": 2.58, "B2GP-PLYP-D3(BJ)": 2.81}, "agreement": "They agree on its sign, and span 0.23 eV (9% of ωB97M-V's).", "of_which_eV": {"spin–orbit": -0.01}}, "the_extra_electron's_orbital_in_the_relaxed_anion_in_ωB97M-V": {"percent_on": {"Mo 4d": 64, "C 2p": 20, "O 2p": 10}, "rms_radius_Å": 1.8, "note": "One of the two states is a broken-symmetry singlet, which can make this orbital too local.", "without_that_electron_it_is_a": "singlet"}, "notes": ["At the neutral's structure, MoCpMe(CO)3⁻ isn't bound in these calculations, so no vertical affinity is given.", "MoCpMe(CO)3⁻ has 1 new C–C contact at a bonding distance (1.54 Å).", "A spectrum is unlikely to show the adiabatic value, since that form is so unlike the neutral, and a barrier may lie between them.", "In the search's def2-SVP, the lowest form with the neutral's bonds is a doublet 0.5 eV higher, which may not be a minimum.", "With its dipole of 3.6 D in ωB97M-V, the neutral may hold an electron very weakly at its own structure, farther out than these bases reach."]}, "breaking": {"a_threshold_is": "The least energy that an electron has to bring, for two parts at rest in their lowest forms. An ion can appear later than that, since no barrier or rate of breaking is calculated, and attachment happens only at the molecule's resonances, which aren't calculated either. A negative threshold means that the step gives out energy. To break a bond into neutrals or an ion pair, an electron usually has to excite the molecule first, which can take several eV more than the energy given. Only the breaks that are listed were calculated, and another, such as one within a ligand or the loss of H2 or HX, may need less.", "breaks": [{"parts": [{"species": "MoMe(CO)3", "name": "tricarbonyl(methyl)molybdenum", "spins": {"MoMe(CO)3": "doublet", "MoMe(CO)3⁺": "singlet", "MoMe(CO)3⁻": "singlet"}, "in_ωB97M-V_eV": {"adiabatic ionisation energy": 7.13, "adiabatic electron affinity": 2.65}}, {"species": "Cp", "name": "cyclopentadienyl radical", "spins": {"Cp": "doublet", "Cp⁺": "triplet", "Cp⁻": "singlet"}, "in_ωB97M-V_eV": {"adiabatic ionisation energy": 8.32, "adiabatic electron affinity": 1.78}}], "thresholds": [{"bond dissociation energy at 0 K": "MoCpMe(CO)3 → MoMe(CO)3 + Cp", "eV": {"ωB97M-V": 4.22, "PBE0-D3(BJ)": 4.02, "r²SCAN-D4": 3.79, "B2GP-PLYP-D3(BJ)": 4.48}, "agreement": "They agree on its sign, and span 0.69 eV (16% of ωB97M-V's).", "of_which_eV": {"zero-point": -0.32, "spin–orbit": 0.0}}, {"dissociative ionisation": "e⁻ + MoCpMe(CO)3 → MoMe(CO)3⁺ + Cp + 2 e⁻", "eV": {"ωB97M-V": 11.35, "PBE0-D3(BJ)": 11.39, "r²SCAN-D4": 11.31, "B2GP-PLYP-D3(BJ)": 11.78}, "agreement": "They agree on its sign, and span 0.47 eV (4% of ωB97M-V's).", "of_which_eV": {"zero-point": -0.25, "spin–orbit": 0.0}, "dissociation_energy_of_MoCpMe(CO)3⁺_into_these_in_ωB97M-V_eV": 4.14}, {"dissociative ionisation": "e⁻ + MoCpMe(CO)3 → MoMe(CO)3 + Cp⁺ + 2 e⁻", "eV": {"ωB97M-V": 12.54, "PBE0-D3(BJ)": 12.27, "r²SCAN-D4": 11.99, "B2GP-PLYP-D3(BJ)": 12.66}, "agreement": "They agree on its sign, and span 0.67 eV (5% of ωB97M-V's).", "of_which_eV": {"zero-point": -0.24, "spin–orbit": 0.0}, "dissociation_energy_of_MoCpMe(CO)3⁺_into_these_in_ωB97M-V_eV": 5.33}, {"dissociative attachment": "e⁻ + MoCpMe(CO)3 → MoMe(CO)3⁻ + Cp", "eV": {"ωB97M-V": 1.57, "PBE0-D3(BJ)": 1.25, "r²SCAN-D4": 1.04, "B2GP-PLYP-D3(BJ)": 1.42}, "agreement": "They agree on its sign, and span 0.53 eV (34% of ωB97M-V's).", "of_which_eV": {"zero-point": -0.32, "spin–orbit": 0.0}, "dissociation_energy_of_MoCpMe(CO)3⁻_into_these_in_ωB97M-V_eV": 2.33}, {"dissociative attachment": "e⁻ + MoCpMe(CO)3 → MoMe(CO)3 + Cp⁻", "eV": {"ωB97M-V": 2.44, "PBE0-D3(BJ)": 2.29, "r²SCAN-D4": 2.1, "B2GP-PLYP-D3(BJ)": 2.64}, "agreement": "They agree on its sign, and span 0.54 eV (22% of ωB97M-V's).", "of_which_eV": {"zero-point": -0.32, "spin–orbit": 0.0}, "dissociation_energy_of_MoCpMe(CO)3⁻_into_these_in_ωB97M-V_eV": 3.2}, {"ion pair": "e⁻ + MoCpMe(CO)3 → MoMe(CO)3⁺ + Cp⁻ + e⁻", "eV": {"ωB97M-V": 9.57, "PBE0-D3(BJ)": 9.65, "r²SCAN-D4": 9.62, "B2GP-PLYP-D3(BJ)": 9.95}, "agreement": "They agree on its sign, and span 0.38 eV (4% of ωB97M-V's).", "of_which_eV": {"zero-point": -0.25, "spin–orbit": 0.0}}]}, {"parts": [{"species": "MoCp(CO)3", "name": "tricarbonyl(cyclopentadienyl)molybdenum", "spins": {"MoCp(CO)3": "doublet", "MoCp(CO)3⁺": "singlet", "MoCp(CO)3⁻": "singlet"}, "in_ωB97M-V_eV": {"adiabatic ionisation energy": 7.14, "adiabatic electron affinity": 2.32}}, {"species": "CH3", "name": "methyl radical", "spins": {"CH3": "doublet", "CH3⁺": "singlet", "CH3⁻": "singlet"}, "in_ωB97M-V_eV": {"adiabatic ionisation energy": 9.74, "adiabatic electron affinity": 0.05}}], "thresholds": [{"bond dissociation energy at 0 K": "MoCpMe(CO)3 → MoCp(CO)3 + CH3", "eV": {"ωB97M-V": 1.93, "PBE0-D3(BJ)": 1.86, "r²SCAN-D4": 1.73, "B2GP-PLYP-D3(BJ)": 1.96}, "agreement": "They agree on its sign, and span 0.23 eV (12% of ωB97M-V's).", "of_which_eV": {"zero-point": -0.23, "spin–orbit": 0.0}}, {"dissociative ionisation": "e⁻ + MoCpMe(CO)3 → MoCp(CO)3⁺ + CH3 + 2 e⁻", "eV": {"ωB97M-V": 9.07, "PBE0-D3(BJ)": 9.22, "r²SCAN-D4": 9.2, "B2GP-PLYP-D3(BJ)": 9.3}, "agreement": "They agree on its sign, and span 0.23 eV (3% of ωB97M-V's).", "of_which_eV": {"zero-point": -0.21, "spin–orbit": 0.0}, "dissociation_energy_of_MoCpMe(CO)3⁺_into_these_in_ωB97M-V_eV": 1.86}, {"dissociative ionisation": "e⁻ + MoCpMe(CO)3 → MoCp(CO)3 + CH3⁺ + 2 e⁻", "eV": {"ωB97M-V": 11.67, "PBE0-D3(BJ)": 11.85, "r²SCAN-D4": 11.88, "B2GP-PLYP-D3(BJ)": 11.74}, "agreement": "They agree on its sign, and span 0.21 eV (2% of ωB97M-V's).", "of_which_eV": {"zero-point": -0.19, "spin–orbit": 0.0}, "dissociation_energy_of_MoCpMe(CO)3⁺_into_these_in_ωB97M-V_eV": 4.46}, {"dissociative attachment": "e⁻ + MoCpMe(CO)3 → MoCp(CO)3⁻ + CH3", "eV": {"ωB97M-V": -0.39, "PBE0-D3(BJ)": -0.63, "r²SCAN-D4": -0.88, "B2GP-PLYP-D3(BJ)": -0.75}, "agreement": "They agree on its sign, and span 0.49 eV (126% of ωB97M-V's).", "of_which_eV": {"zero-point": -0.25, "spin–orbit": 0.0}, "dissociation_energy_of_MoCpMe(CO)3⁻_into_these_in_ωB97M-V_eV": 0.37}, {"dissociative attachment": "e⁻ + MoCpMe(CO)3 → MoCp(CO)3 + CH3⁻", "eV": {"ωB97M-V": 1.88, "PBE0-D3(BJ)": 1.94, "r²SCAN-D4": 1.86, "B2GP-PLYP-D3(BJ)": 2.01}, "agreement": "They agree on its sign, and span 0.15 eV (8% of ωB97M-V's).", "of_which_eV": {"zero-point": -0.26, "spin–orbit": 0.0}, "dissociation_energy_of_MoCpMe(CO)3⁻_into_these_in_ωB97M-V_eV": 2.64}, {"ion pair": "e⁻ + MoCpMe(CO)3 → MoCp(CO)3⁺ + CH3⁻ + e⁻", "eV": {"ωB97M-V": 9.02, "PBE0-D3(BJ)": 9.29, "r²SCAN-D4": 9.33, "B2GP-PLYP-D3(BJ)": 9.35}, "agreement": "They agree on its sign, and span 0.33 eV (4% of ωB97M-V's).", "of_which_eV": {"zero-point": -0.24, "spin–orbit": 0.0}}]}, {"parts": [{"species": "MoCpMe(CO)2", "name": "dicarbonyl(cyclopentadienyl)(methyl)molybdenum", "spins": {"MoCpMe(CO)2": "singlet"}, "notes": ["Its ions weren't calculated here.", "MoCpMe(CO)2 has 1 further Mo–H contact at a bonding distance (2.08 Å)."]}, {"species": "CO", "name": "carbon monoxide", "spins": {"CO": "singlet", "CO⁺": "doublet"}, "in_ωB97M-V_eV": {"adiabatic ionisation energy": 14.21}, "notes": ["No form of CO⁻ was found that holds its electron and lies less than 1 eV above CO, in ωB97X-D3(BJ) and without zero-point energy."]}], "thresholds": [{"bond dissociation energy at 0 K": "MoCpMe(CO)3 → MoCpMe(CO)2 + CO", "eV": {"ωB97M-V": 1.47, "PBE0-D3(BJ)": 1.76, "r²SCAN-D4": 1.81, "B2GP-PLYP-D3(BJ)": 1.72}, "agreement": "They agree on its sign, and span 0.34 eV (23% of ωB97M-V's).", "of_which_eV": {"zero-point": -0.14, "spin–orbit": 0.0}}, {"dissociative ionisation": "e⁻ + MoCpMe(CO)3 → MoCpMe(CO)2 + CO⁺ + 2 e⁻", "eV": {"ωB97M-V": 15.68, "PBE0-D3(BJ)": 15.74, "r²SCAN-D4": 15.64, "B2GP-PLYP-D3(BJ)": 15.74}, "agreement": "They agree on its sign, and span 0.10 eV (1% of ωB97M-V's).", "of_which_eV": {"zero-point": -0.14, "spin–orbit": 0.0}, "dissociation_energy_of_MoCpMe(CO)3⁺_into_these_in_ωB97M-V_eV": 8.47}]}], "notes": ["Some or all of the channels that give an ion of MoCpMe(CO)2 are missing here, and they may need much less than those given."]}, "structures": [{"species": "MoCpMe(CO)3", "spin": "singlet", "in_ωB97X-D3(BJ)": {"parts": [{"part": "Mo", "count": 1, "Hirshfeld_charge_e": 0.35}, {"part": "Cp", "count": 1, "distances_Å": {"Mo–C": [2.302, 2.302, 2.34, 2.34, 2.364]}, "Hirshfeld_charge_e": 0.01}, {"part": "Me", "count": 1, "distances_Å": {"Mo–C": 2.286}, "Hirshfeld_charge_e": -0.15}, {"part": "CO", "count": 3, "distances_Å": {"Mo–C": 1.987}, "Hirshfeld_charge_e": -0.07}], "angles_degrees": {"C–Mo–C": [72, 80, 106, 133], "C–Mo–Cp": [110, 117, 126]}, "zero_point_energy_eV": 4.042, "atoms_Å": "Mo 0.000 0.000 0.000; C 0.822 1.602 1.434; C -0.542 1.349 1.784; C -1.360 1.772 0.696; C -0.505 2.288 -0.315; C 0.841 2.180 0.130; H 1.692 1.420 2.064; H -0.897 0.940 2.729; H -2.448 1.727 0.652; H -0.825 2.679 -1.279; H 1.725 2.501 -0.420; C -0.573 0.002 -2.213; H -0.522 -0.976 -2.710; H 0.095 0.690 -2.753; H -1.604 0.375 -2.310; C -1.483 -1.300 -0.236; O -2.371 -2.010 -0.386; C 1.540 -0.732 -1.019; O 2.436 -1.101 -1.631; C 0.591 -1.438 1.242; O 0.934 -2.264 1.963"}}, {"species": "MoCpMe(CO)3⁺", "spin": "doublet", "⟨S²⟩_in_ωB97M-V": 0.76, "starts_relaxed": {"by the learned potential": 29, "by DFT": 3}, "in_ωB97X-D3(BJ)": {"parts": [{"part": "Mo", "count": 1, "Hirshfeld_charge_e": 0.46, "Hirshfeld_spin": 0.68}, {"part": "Cp", "count": 1, "distances_Å": {"Mo–C": [2.271, 2.272, 2.307, 2.308, 2.34]}, "Hirshfeld_charge_e": 0.3, "Hirshfeld_spin": 0.04}, {"part": "Me", "count": 1, "distances_Å": {"Mo–C": 2.242}, "Hirshfeld_charge_e": -0.09, "Hirshfeld_spin": 0.03}, {"part": "CO", "count": 2, "distances_Å": {"Mo–C": 2.08}, "Hirshfeld_charge_e": 0.12, "Hirshfeld_spin": 0.09}, {"part": "CO", "count": 1, "distances_Å": {"Mo–C": 2.06}, "Hirshfeld_charge_e": 0.08, "Hirshfeld_spin": 0.08}], "angles_degrees": {"C–Mo–C": [75, 86, 87, 128, 135], "C–Mo–Cp": [111, 114, 115]}, "zero_point_energy_eV": 4.027, "atoms_Å": "Mo 0.000 0.000 0.000; C 0.840 1.534 1.449; C -0.523 1.278 1.804; C -1.345 1.731 0.723; C -0.501 2.268 -0.286; C 0.845 2.141 0.154; H 1.715 1.354 2.074; H -0.879 0.866 2.748; H -2.435 1.700 0.690; H -0.827 2.695 -1.233; H 1.726 2.481 -0.392; C -0.559 -0.006 -2.171; H -0.469 -1.030 -2.570; H 0.103 0.643 -2.763; H -1.595 0.325 -2.328; C -1.796 -1.044 -0.099; O -2.799 -1.556 -0.178; C 1.775 -0.379 -1.016; O 2.732 -0.526 -1.595; C 0.617 -1.432 1.346; O 0.960 -2.183 2.120"}}, {"species": "MoCpMe(CO)3⁻", "spin": "doublet", "⟨S²⟩_in_ωB97M-V": 0.76, "spins_relaxed": ["doublet", "quartet"], "starts_relaxed": {"by the learned potential": 33, "by DFT": 5}, "in_ωB97X-D3(BJ)": {"parts": [{"part": "Mo", "count": 1, "Hirshfeld_charge_e": 0.34, "Hirshfeld_spin": 0.59}, {"part": "Cp", "count": 1, "distances_Å": {"Mo–C": [2.353, 2.367, 2.368, 2.404, 2.412]}, "Hirshfeld_charge_e": -0.31, "Hirshfeld_spin": 0.08}, {"part": "Me", "count": 1, "distances_Å": {"Mo–C": 3.154}, "Hirshfeld_charge_e": -0.05, "Hirshfeld_spin": 0.04}, {"part": "CO", "count": 1, "distances_Å": {"Mo–C": 1.957}, "Hirshfeld_charge_e": -0.29, "Hirshfeld_spin": 0.27}, {"part": "CO", "count": 1, "distances_Å": {"Mo–C": 2.13}, "Hirshfeld_charge_e": -0.39, "Hirshfeld_spin": 0.04}, {"part": "CO", "count": 1, "distances_Å": {"Mo–C": 1.916}, "Hirshfeld_charge_e": -0.3, "Hirshfeld_spin": -0.02}], "angles_degrees": {"C–Mo–C": [26, 78, 82, 84, 104], "C–Mo–Cp": [116, 127, 132, 135]}, "zero_point_energy_eV": 3.986, "atoms_Å": "Mo 0.000 0.000 0.000; C 1.745 0.977 1.240; C 0.586 0.968 2.079; C -0.376 1.839 1.502; C 0.173 2.386 0.306; C 1.479 1.843 0.142; H 2.656 0.400 1.387; H 0.468 0.403 3.003; H -1.376 2.034 1.893; H -0.323 3.089 -0.364; H 2.157 2.027 -0.691; C 0.420 -1.127 -2.915; H 0.028 -2.136 -2.699; H 1.101 -1.174 -3.784; H -0.449 -0.488 -3.141; C -1.822 -0.520 -0.491; O -2.917 -0.855 -0.738; C 1.168 -0.629 -1.666; O 2.402 -0.609 -1.728; C 0.110 -1.847 0.498; O 0.178 -2.973 0.820"}}], "notes_on_the_results": {"doubts": ["In ωB97M-V, MoCpMe(CO)3 at the anion's structure is a mixture of spins (⟨S²⟩ is 0.44, against 0.00 for a pure singlet), and no energy is corrected for that."]}, "run_times": ["ωB97X-D3(BJ) relaxations of a neutral species, with its vibrations, and its single points in four functionals and with spin–orbit coupling, and its ions at that structure, its Hartree–Fock orbitals and its dipole in small fields, in PySCF, 2 runs (17 to 21 atoms): 1,897 to 2,734 s each on 16 vCPUs (AMD EPYC).", "search over the ions' shapes, conformers and spins, with the learned potential OrbMol-v2, 5 runs (4 to 21 atoms): 24 to 252 s each on 4 vCPUs (AMD EPYC).", "ωB97X-D3(BJ) relaxations of a cation, with its vibrations, and its single points in four functionals and with spin–orbit coupling, in PySCF, 2 runs (17 to 21 atoms): 1,964 to 2,291 s each on 16 vCPUs (AMD EPYC, Intel Xeon).", "ωB97X-D3(BJ) relaxations of an anion, with its vibrations, and its single points in four functionals and with spin–orbit coupling, in PySCF, 2 runs (17 to 21 atoms): 1,820 to 4,391 s each on 16 vCPUs (AMD EPYC, Intel Xeon).", "ωB97X-D3(BJ) relaxations of a neutral species, with its vibrations, and its single points in four functionals and with spin–orbit coupling, and its ions at that structure, its Hartree–Fock orbitals and its dipole in small fields, in PySCF (11 atoms): 2,031 s on 8 vCPUs (Intel Xeon).", "ωB97X-D3(BJ) relaxations of a cation, with its vibrations, and its single points in four functionals and with spin–orbit coupling, in PySCF (11 atoms): 1,397 s on 8 vCPUs (AMD EPYC).", "ωB97X-D3(BJ) relaxations of an anion, with its vibrations, and its single points in four functionals and with spin–orbit coupling, in PySCF (11 atoms): 1,243 s on 8 vCPUs (Intel Xeon).", "ωB97X-D3(BJ) relaxations of a neutral species, with its vibrations, and its single points in four functionals and with spin–orbit coupling, and its ions at that structure, its Hartree–Fock orbitals and its dipole in small fields, in PySCF, 3 runs (2 to 10 atoms): 21 to 519 s each on 4 vCPUs (AMD EPYC).", "ωB97X-D3(BJ) relaxations of a cation, with its vibrations, and its single points in four functionals and with spin–orbit coupling, in PySCF, 3 runs (2 to 10 atoms): 17 to 537 s each on 4 vCPUs (AMD EPYC).", "ωB97X-D3(BJ) relaxations of an anion, with its vibrations, and its single points in four functionals and with spin–orbit coupling, in PySCF, 2 runs (4 to 10 atoms): 29 to 441 s each on 4 vCPUs (AMD EPYC).", "ωB97X-D3(BJ) relaxations of a neutral species, with its vibrations, and its single points in four functionals and with spin–orbit coupling, in PySCF (19 atoms): 1,162 s on 16 vCPUs (AMD EPYC).", "ωB97X-D3(BJ) relaxations of an anion, in PySCF (2 atoms): 14 s on 4 vCPUs (AMD EPYC).", "a repeat of two charges' ωB97M-V single points, for the orbital between them, in PySCF (21 atoms): 536 s on 16 vCPUs (AMD EPYC)."]}